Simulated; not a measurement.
{"formula": "Sr3Se2S", "space_group": "P-3m1", "property": "spin–orbit splittings at the band edges", "method": {"name": "r²SCAN with spin–orbit coupling", "program": "dft", "known_error": "In our tests on 11 semiconductors with no atom heavier than tellurium, r²SCAN's split-off energies were typically 5% under the measured ones (in Carrier and Wei, arXiv:cond-mat/0403409), while its gaps are usually too narrow, and its spin splittings have had only one test against measurement (Sakano et al., arXiv:1205.3005)."}, "notes": ["The bands, and so the gap, were made self-consistent with spin–orbit coupling, with no atom moved.", "The crystal has an inversion, which with time reversal keeps every level twofold, so no band's spins are split.", "The remaining notes are on the crystal's structure and ground state.", "The gap in r²SCAN+rVV10 is typically 20 to 30% too narrow, by our tests."], "values": {"r²SCAN_gap_without_the_coupling_eV": 2.66, "r²SCAN_gap_with_the_coupling_eV": 2.54, "valence_top_at": "Γ", "conduction_bottom_at": "M", "valence_split_off_energy_eV": 0.33, "valence_spin_splitting_meV": 0, "valence_spin_splitting_coefficient_α_eV_Å": 0, "conduction_spin_splitting_meV": 0, "conduction_spin_splitting_coefficient_α_eV_Å": 0}, "structure": {"cell": {"a": 4.359, "c": 10.686}, "sites": [["Sr", "1a", 0, 0, 0], ["Sr", "2d", "1/3", "2/3", 0.3406], ["Se", "2d", "1/3", "2/3", 0.8297], ["S", "1b", 0, 0, 0.5]], "relaxed_in": "r²SCAN+rVV10", "starting_structure": "a calculated one from the Open Quantum Materials Database"}, "ground_state": {"method": "r²SCAN+rVV10", "program": "dft", "energy_above_hull_meV_per_atom": 5, "magnetic_order": "none"}, "notes_on_the_results": {"notes": ["Without the coupling, the valence edge at Γ has three levels within 68 meV. With it, the second pair of levels there lies 54 meV lower than the first, and the third 362 meV lower. That fits one threefold level which the crystal field has split, with a split-off energy of 330 meV, though the levels' orbitals weren't examined.", "Without the coupling, the conduction edge isn't a threefold level that lies clear of the other bands, so it gets no split-off energy."]}, "run_times": {"this_property": ["r²SCAN single point, 2 runs (6 atoms): 6 s (81 k-points) and 7 s (243 k-points) on 4 vCPUs (AMD EPYC).", "r²SCAN single point with band energies, 2 runs (6 atoms, 81 k-points): 7 s (bands at 11 k-points) and 12 s (bands at 58 k-points) on 4 vCPUs (AMD EPYC).", "r²SCAN+SOC single point with band energies (6 atoms, 81 k-points, with a search for the band edges over many further k-points): 8 s on 16 vCPUs (AMD EPYC).", "Together these used 4.3 vCPU-minutes."]}}